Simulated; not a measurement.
{"formula": "ZrTiAl", "space_group": "Cmcm", "property": "a calculation that gave no result", "of": {"calculation": "magnetocrystalline anisotropy", "settings": {"functional": "r2SCAN", "self-consistent": false}}, "method": {"name": "magnetocrystalline anisotropy, for the crystal as relaxed in r²SCAN", "program": "dft"}, "caution": "The crystal's structure or ground state is in some doubt; see the notes after the results.", "structure": {"cell": {"a": 3.174, "b": 14.792, "c": 4.766}, "sites": [["Zr", "4c", 0, 0.0686, 0.25], ["Ti", "4c", 0, 0.7344, 0.25], ["Al", "4c", 0, 0.3874, 0.25]], "relaxed_in": "r²SCAN", "starting_structure": "a calculated one from the Alexandria database"}, "ground_state": {"method": "r²SCAN", "program": "dft", "energy_above_hull_meV_per_atom": 43, "magnetic_order": "antiferromagnetic"}, "notes_on_the_results": {"notes": ["The anisotropy is not settled, since the spins' response to spin–orbit coupling could not be solved.", "The remaining notes are on the crystal's structure and ground state.", "Another structure of this formula, one from Alexandria in space group P6_3/mmc, lies 8 meV per atom below the crystal.", "Only some starts reach its moments, and DFT often gives such a metal moments that the real one lacks, so this one's may not be real.", "In its magnetic order, a distortion strains the crystal by up to 0.3%, which is averaged out in the structure that is given."]}, "run_times": {"this_calculation": ["r²SCAN single point with force-theorem magnetic anisotropy, stopped by an error (12 atoms, 210 k-points, spin-polarised): 1.7 min on 16 vCPUs (Intel Xeon)."]}}